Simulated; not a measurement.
{"formula": "CsFe2F6", "space_group": "C2/m", "property": "Bader charges", "method": {"name": "r²SCAN+U (U = 2.5 eV on Fe), with Bader's analysis of the density", "program": "our DFT code", "known_error": "In our tests on over 100 crystals, our DFT code's and VASP's mean charges of an element differed by 0.01 e in the median, and by about 0.3 e at most, in perchlorates, where our DFT code's match a calculation with all the electrons."}, "notes": ["Sites are numbered by element in the order of the structure's list, and are given only where an element's atoms differ by 0.05 e or more.", "A Bader charge is not an oxidation state: in a salt it's usually smaller, and in an alloy it also counts how the atoms share the space.", "Our own script averages the atoms' charges, and gives any maximum of the density on a bond between two like atoms of a non-metal or metalloid to those atoms.", "Electrons between the atoms, as in an electride, count as an atom's unless the density has a maximum there.", "The remaining notes are on the crystal's structure and ground state.", "A real form can lie above another if it is made at high pressure or temperature. DFT can also misrank two forms, as r²SCAN puts rutile above anatase, and hcp Co above bcc.", "r²SCAN+U can choose the wrong magnetic order, or give one to a crystal that really has none.", "With a U, an order of the d orbitals can distort a crystal far more than it really does."], "caution": "The crystal's structure or ground state is in some doubt; see the notes after the results.", "structure": {"cell": {"a": 12.673, "b": 7.46, "c": 7.416, "beta": 124.39}, "sites": [["Cs", "4i", 0.3774, 0, 0.6297], ["Fe", "2a", 0, 0, 0], ["Fe", "2c", 0, 0, 0.5], ["Fe", "4e", 0.25, 0.25, 0], ["F", "4i", 0.0753, 0, 0.3357], ["F", "4i", 0.3151, 0, 0.0705], ["F", "8j", 0.1193, 0.1883, 0.6817], ["F", "8j", 0.127, 0.2027, 0.0737]], "relaxed_in": "r²SCAN+U (U = 2.5 eV on Fe)", "starting_structure": "a measured one from the Crystallography Open Database"}, "values": {"mean_charges_e": {"Cs": 0.95, "Fe": 1.89, "F": -0.79}, "charges_of_unlike_sites_e": {"Fe1": 1.62, "Fe2": 2.14, "Fe3": 1.9}, "mean_basin_volumes_Å3": {"Cs": 38.7, "Fe": 8.2, "F": 14.9}}, "ground_state": {"method": "r²SCAN+U", "program": "our DFT code", "energy_above_hull_meV_per_atom": 11, "magnetic_order": "ferrimagnetic", "kind_of_order_is_decided_in_this_method": false}, "notes_on_the_results": {"notes": ["The remaining notes are on the crystal's structure and ground state.", "The crystal's relaxation began in space group Fd-3m with 18 atoms in the primitive cell, and didn't keep that symmetry.", "The crystal lies 11 meV per atom above another structure of this formula, a measured one (COD 1529267) in space group Pnma.", "The crystal comes out as a metal with its U, which suits insulators: a U favours moments, and an order of charges or orbitals that would open a gap can be missed."]}, "run_times": {"this_property": ["Our DFT code, r²SCAN+U single point with Bader charges (18 atoms, 384 k-points, spin-polarised): 2.4 min on 16 vCPUs (AMD EPYC)."]}}